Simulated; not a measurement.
{"formula": "Tl2UPu2Se6", "space_group": "C2/m", "property": "orbital make-up of the electronic states", "method": {"name": "r²SCAN+rVV10, with Löwdin's projections of the states", "program": "our DFT code", "known_error": "In our tests on 61 crystals, our DFT code and VASP agreed within 0.05 eV on a centre and 1 point on a share nine times in ten, but another choice of orbitals often changes a share by 10 to 60% of itself, and typically moves a centre by 0.1 eV, or by 0.3 for an early metal's d and 0.7 for a metal's p."}, "notes": ["Our DFT code projects the states on free atoms' orbitals, made orthogonal by Löwdin's method, and our own script averages over energy, so counts and shares are approximate.", "The remaining notes are on the crystal's structure and ground state.", "A partly filled 5f shell has several states in r²SCAN, and a calculation can end in one that is up to 0.1 eV per atom above the lowest, with another gap and another ranking of the magnetic orders.", "The ground state's moments on uranium and plutonium are the spins alone, without the orbital moments that spin–orbit coupling brings. The real moments on uranium and plutonium, and their order, may be quite different, or they may vanish.", "r²SCAN puts the filled 5f levels of uranium and plutonium too high and the empty ones too low, so the real gap may be much wider than r²SCAN's.", "r²SCAN+rVV10 can choose the wrong magnetic order, or give one to a crystal that really has none."], "caution": "The crystal's structure or ground state is in some doubt; see the notes after the results.", "values": {"filled_shells": null, "shares_of_the_band_edges_percent": null}, "structure": {"cell": {"a": 7.317, "b": 12.669, "c": 7.983, "beta": 108.17}, "sites": [["Tl", "4g", 0, 0.1685, 0], ["U", "2c", 0, 0, 0.5], ["Pu", "4h", 0, 0.3325, 0.5], ["Se", "4i", 0.2536, 0, 0.2951], ["Se", "8j", 0.2324, 0.1639, 0.706]], "relaxed_in": "r²SCAN+rVV10", "starting_structure": "a calculated one from the Alexandria database"}, "ground_state": {"method": "r²SCAN+rVV10", "program": "our DFT code", "energy_above_hull_meV_per_atom": 30, "magnetic_order": "ferromagnetic", "kind_of_order_is_decided_in_this_method": false}, "notes_on_the_results": {"notes": ["A run for this analysis departs from the ground state's: the gap between the same k-points is 0.56 eV in place of 0.28. So one of the two isn't converged, or they are in different states. For that reason its figures, which follow, don't count as the crystal's values. Filled states per atom, of the shells that this analysis covers, with their centre, and in brackets their mean energies around the 10% and the 90% mark: Tl 6s, 1.9 electrons at −4.70 eV (−5.96 to −1.39); Tl 6p, 0.9 electrons at −4.14 eV (−12.48 to −1.88); U 6d, 2.3 electrons at −4.05 eV (−12.62 to −1.76); U 5f, 2.8 electrons at −0.71 eV (−2.24 to −0.08); Pu 6d, 2.0 electrons at −4.35 eV (−12.63 to −1.74); Pu 5f, 5.3 electrons at −0.73 eV (−1.95 to −0.20); Se 4p, 4.4 electrons at −2.50 eV (−3.90 to −1.44). Energies are from the valence-band top, and states are counted down to −12 eV, or −17 for Tl 6s, Tl 6p, U 6d, Pu 6d and Se 4p. A shell may have gaps between its marks, and a little weight in a distant band can pull either one far out. The d shells of U and Pu are wide enough to take in part of their neighbours' states, so their counts can be too high. In reality the 5f states of U and Pu are much changed by spin–orbit coupling and by correlation, which are left out, so their figures are only a rough guide.", "A run for this analysis departs from the ground state's: the gap between the same k-points is 0.56 eV in place of 0.28. So one of the two isn't converged, or they are in different states. For that reason its figures, which follow, don't count as the crystal's values. States within 0.3 eV of the valence-band top: 68% Pu 5f, 24% U 5f, 6% Se 4p and 1% Pu 6d. The highest filled state itself is 51% U 5f, 31% Pu 5f, 14% Se 4p and 2% Pu 6d. States within 0.3 eV of the conduction-band bottom: 58% Pu 5f, 32% U 5f, 3% Pu 6d, 3% Se 4p, 1% Tl 6p and 1% U 6d. The lowest empty state itself is 48% U 5f, 47% Pu 5f, 2% Pu 6d and 2% Se 4p. The analysis covers only Tl 6s, Tl 6p, U 6d, U 5f, Pu 6d, Pu 5f and Se 4p, so any other shell, such as the s of U and Pu, counts among the other orbitals, however large its part. The other spin's edge lies 0.91 eV below the top and 1.04 eV above the bottom. The top and the bottom have the same spin. In reality the 5f states of U and Pu are much changed by spin–orbit coupling and by correlation, which are left out, so their figures are only a rough guide.", "The remaining notes are on the crystal's structure and ground state.", "The magnetic order is undecided, since the runs disagree on how the lowest states rank.", "The magnetic order is in doubt, since the runs that ranked the orders may have filled the orbitals differently."]}, "run_times": {"this_property": ["Our DFT code, r²SCAN+rVV10 single point with density of states (11 atoms, 100 k-points, 648-point k-mesh for the density of states, spin-polarised): 4.4 min on 16 vCPUs (AMD EPYC).", "Our DFT code, r²SCAN+rVV10 single point with density of states (11 atoms, 294 k-points, 648-point k-mesh for the density of states, spin-polarised): 13 min on 32 vCPUs (Intel Xeon).", "Our DFT code, r²SCAN+rVV10 single point with density of states, with its SCF unconverged (11 atoms, 294 k-points, 648-point k-mesh for the density of states, spin-polarised): 6.4 min on 16 vCPUs (Intel Xeon).", "Together these used 9.7 vCPU-hours."]}}